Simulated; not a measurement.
{"formula": "Ca2Ir2B", "space_group": "Immm", "property": "relaxed structure and formation energy", "method": {"name": "r²SCAN", "program": "our DFT code", "known_error": "On alloys and other crystals with few anions or none in our tests, it missed measured formation enthalpies by 0.05 eV per atom and volumes by 1.5% on average. Its competing phases and elements may have used any of our builds. Put on one zero, their energies agreed within 0.13 meV per atom in nine of ten, but about one magnetic run in fifty ended in another state."}, "notes": ["A learned potential took the relaxation's first steps, and DFT finished it. No distortion of lower symmetry was looked for, except any that an order of spins or orbitals brings, so the crystal may be unstable against one.", "The values with spin–orbit coupling rest on a further run, with no atom moved. All the others leave it out. In our tests on six compounds, our DFT code and VASP differed by 0.01 eV per atom on average in the coupling's effect on the formation energy.", "The hull is built from a list of measured and predicted phases of these elements, in the same method. Most of those were relaxed by a learned potential and then loosely by DFT, which in a few left the potential's cell as it was.", "In our tests the cohesive energies of 22 transition metals missed by 0.4 eV per atom on average, and a compound carries its elements' errors in proportion.", "The states at the Fermi level are averaged over about 0.1 eV.", "The formation energy is relative to fcc Ca, fcc Ir and α-rhombohedral B.", "Our list of phases has no other structure of this formula, so none was compared."], "values": {"formation_energy_eV_per_atom": -0.502, "energy_above_hull_meV_per_atom": 90, "cohesive_energy_eV_per_atom": 5.42, "band_gap_eV": 0.0, "states_at_fermi_level_per_eV_per_atom": 0.26, "unenhanced_sommerfeld_coefficient_mJ_per_K2_per_mol_of_atoms": 0.61, "density_g_per_cm3": 8.83, "volume_Å3_per_atom": 17.88, "magnetic_order": "none", "formation_energy_with_spin_orbit_eV_per_atom": -0.481, "band_gap_with_spin_orbit_eV": 0.0, "states_at_fermi_level_with_spin_orbit_per_eV_per_atom": 0.26, "dimensions_of_bonding": 3, "is_polar": false, "nearest_neighbours_Å": {"Ir–B": 2.12, "Ca–Ir": 2.97}, "neighbours": {"Ca": "6 Ir (4 at 2.97 and 2 at 3.04 Å), 2 B at 3.16 Å and 6 Ca (2 at 3.24 and 4 at 3.52 Å) [2 more B at 3.54 Å]", "Ir": "2 B at 2.12 Å (100° apart), 1 Ir at 2.73 Å and 6 Ca (4 at 2.97 and 2 at 3.04 Å)", "B": "4 Ir at 2.12 Å and 4 Ca at 3.16 Å"}, "lowest_mixture_of_other_formulas": [{"formula": "CaIr2B2", "space_group": "Fddd", "share_of_atoms": 0.5, "formation_energy_eV_per_atom": -0.779, "structure_is_from": "the Materials Project"}, {"formula": "Ca5Ir2", "space_group": "C2/c", "share_of_atoms": 0.35, "formation_energy_eV_per_atom": -0.347, "structure_is_from": "Alexandria"}, {"formula": "CaIr2", "space_group": "P6_3/mmc", "share_of_atoms": 0.15, "formation_energy_eV_per_atom": -0.545, "structure_is_by_analogy": true}], "energy_above_that_mixture_meV_per_atom": 90}, "structure": {"cell": {"a": 3.24, "b": 6.015, "c": 9.177}, "sites": [["Ca", "4i", 0, 0, 0.296], ["Ir", "4g", 0, 0.2273, 0], ["B", "2b", 0, 0.5, 0.5]], "relaxed_in": "r²SCAN", "before_relaxation": {"source": "a calculated one from the Alexandria database", "space_group": "Immm", "cell": {"a": 3.259, "b": 6.052, "c": 9.259}, "sites": [["Ca", "4i", 0, 0, 0.2955], ["Ir", "4g", 0, 0.2277, 0], ["B", "2b", 0, 0.5, 0.5]]}}, "notes_on_the_results": {"notes": ["No lower state came from starting with parallel spins."]}, "run_times": {"relaxation_and_ground_state": ["The learned potential PET-MAD, first guess at the structure, which DFT may not use (5 atoms): 10 s on 4 vCPUs (Intel Xeon).", "Our DFT code, r²SCAN single point, 5 runs (5 atoms): from 10 s (128 k-points, spin-polarised) to 20 s (1,152 k-points) on 4 vCPUs (Intel Xeon), summing to 70 s.", "Our DFT code, r²SCAN relaxation (5 atoms, 432 k-points, 6 steps): 19 s on 4 vCPUs (Intel Xeon).", "Our DFT code, r²SCAN relaxation (5 atoms, 1,152 k-points, 4 steps): 12 s on 16 vCPUs (Intel Xeon).", "Our DFT code, r²SCAN single point with band energies (5 atoms, 576 k-points, bands at 372 k-points): 22 s on 4 vCPUs (Intel Xeon).", "Our DFT code, r²SCAN single point with density of states (5 atoms, 324 k-points, 2,592-point k-mesh for the density of states): 18 s on 4 vCPUs (Intel Xeon).", "Our DFT code, r²SCAN+SOC single point with density of states (5 atoms, 324 k-points, 2,592-point k-mesh for the density of states): 20 s on 16 vCPUs (AMD EPYC).", "Together these used 18 vCPU-minutes."]}}